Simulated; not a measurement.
{"formula": "LaTcNiSi2", "space_group": "I-4m2", "property": "plasma frequency and Fermi velocity", "method": {"name": "r²SCAN", "program": "The DFT code and BoltzTraP2 26.3.1", "known_error": "In our tests on 28 metals, its plasma frequencies missed the measured ones by 13% in the median and were mostly too high, most of all in the magnets Fe and FeSn, at 1.7 and 2.6 times the measured."}, "notes": ["BoltzTraP2 interpolated the bands from 210 irreducible k-points. The sums over the Fermi surface are at 300 K, without spin–orbit coupling. The plasma frequency is Drude's, unscreened. All electrons are taken to have one mean free path λ, which isn't calculated. Correlations that make electrons heavier are left out."], "structure": {"cell": {"a": 4.111, "c": 10.273}, "sites": [["La", "2a", 0, 0, 0], ["Tc", "2c", 0, 0.5, 0.25], ["Ni", "2d", 0, 0.5, 0.75], ["Si", "4e", 0, 0, 0.3653]], "relaxed_in": "r²SCAN", "starting_structure": "a calculated one from the Open Quantum Materials Database"}, "values": {"plasma_frequency_eV": 3.74, "rms_fermi_velocity_1e5_m_per_s": 3.57, "resistivity_times_mean_free_path_1e-16_ohm_m2": 14.7, "lowest_plasma_frequency_eV": 3.16, "highest_plasma_frequency_eV": 4.68, "resistivity_times_mean_free_path_along_best_axis_1e-16_ohm_m2": 10.1, "resistivity_times_mean_free_path_along_worst_axis_1e-16_ohm_m2": 18.9}, "ground_state": {"method": "r²SCAN", "program": "dft", "energy_above_hull_meV_per_atom": 0, "magnetic_order": "none"}, "notes_on_the_results": {"notes": ["The plasma frequency is 3.16 eV in the ab plane and 4.68 along c, with a root mean square of 3.74. On their own k-mesh, these sums have 0.73 states per eV and atom at the Fermi level.", "The resistivity times λ is 18.9 × 10⁻¹⁶ Ω m² in the ab plane and 10.1 along c, with a harmonic mean of 14.7."]}, "run_times": {"this_property": ["r²SCAN single point with band energies, 3 runs (5 atoms, 512 k-points): from 16 s (bands at 89 k-points) to 32 s (bands at 320 k-points) on 4 vCPUs (Intel Xeon), summing to 71 s.", "BoltzTraP2, band interpolation and Boltzmann transport, 2 runs (5 atoms, 5 bands): 4 s (89 irreducible k-points) and 7 s (210 irreducible k-points) on 4 vCPUs (AMD EPYC).", "Together these used 5.5 vCPU-minutes."]}}